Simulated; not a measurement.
{"film": "amorphous Zn₂SiO₄", "guest": "Be", "method": "Plane-wave PAW DFT in our DFT code, at Γ, in fixed periodic cells with one added atom of the guest. Many starts were proposed by a learned potential, and r²SCAN found every structure here, with a cutoff of 330 eV, coarse grids and a held total spin. Energies are single points at those structures, with a free spin and the program's search for lower electronic states, in r²SCAN, r²SCAN+rVV10 and PBEsol at 570 eV, and in HSE06 and DD-PBE0 at 510 eV. (The cutoffs are smooth, and the program's warnings quote their upper ends, 10% higher.) Another method may prefer another site, spin or path than r²SCAN's. DD-PBE0 is PBE0 with 1/ε∞ of exact exchange, here 0.32. A full shell with a wide gap was tested for a magnetic state only in r²SCAN. There is no spin–orbit coupling, and no thermal or zero-point term. A cell's highest filled and lowest empty Kohn–Sham levels are given where they lie at the guest, shifted for its images, which can put them outside the gap.", "cells": "The film is modelled by 5 periodic cells, with no surface, which were chosen from 8 for a low energy and a wide gap. They were quenched from the melt, with springs to keep hot anions from pairing: 5 by the learned potential NEP89, under 1 GPa, at a median of about 8 K/ps. The learned potential PET-MAD-S 1.6 then annealed each briefly and kept whichever of 320 or more local disturbances lowered it, and r²SCAN+rVV10 relaxed it to zero stress. This record uses 2 of them.", "check_against_measurements": "We found no measured energy of solution or charge level to check these against. Ten ions' bonds in silica, two silicate glasses and As₂Se₃ were a mean of 3.7% from those in X-ray absorption, and mostly too long, which missed our mark of 3%. The measured ions have compensating charges nearby, which these lack, and six are in a glass of another composition.", "known_errors": "Cells scatter by a median 0.14 eV, and in 10 trials another seed's first search moved the stablest energy by a mean of 0.15 eV (each about 6% of a typical one), and at worst by 0.65 eV. In cells four times as large, 9 energies at charge +1 moved by a mean of 0.02 eV (about 1%), 16 at +2 by 0.10 eV (2%), and 10 at higher charges by 0.25 eV (5%), and at worst by 0.53 eV. About a tenth of charged sites have a potential that is centred away from the guest, and can be further off. VASP's r²SCAN, at the same structures, differed from 21 energies of solution by a mean of 0.04 eV (1.5%). A search twice as hard found a site over 0.1 eV lower for 16 of 81 charges, and ended that much higher for 3. Real films have rarer and deeper sites, and other defects, than a few small cells do, and their density may differ.", "film_alone": {"atoms_in_a_cell": {"O": 64, "Si": 16, "Zn": 32}, "density_g_per_cm3": 4.56, "r²SCAN_permittivity_at_Γ_as_a_median_of_three_cells": {"static": 9.92, "optical": 3.15}, "gap_at_Γ_eV": {"r²SCAN": 2.85, "r²SCAN+rVV10": 2.79, "PBEsol": 2.27, "HSE06": 4.15, "DD-PBE0": 5.62}}, "definitions": "An energy of solution is that of moving one atom from its own crystal (hcp Be, relaxed in each semilocal method on a dense mesh), or from the vacuum, to the lowest site found in a cell. Any electrons go to or from the middle of that method's gap. A real contact sets another Fermi level, and each eV higher adds the charge × 1 eV, so a negative energy needn't mean that the metal dissolves. A charge is the whole cell's, and needn't be the guest's oxidation state. Its images are corrected by Kumagai and Oba's scheme. Charges from 0 to +2 were tried. A learned potential relaxed over 100 starts in a cell, in its voids and its bonds, and at each charge r²SCAN relaxed the lowest few and some others. In cell 1 r²SCAN also started from low sites found there for Fe, Zn and Ru. In cell 2 r²SCAN also started from low sites found there for W, Cu and Fe. The guest replaces no atom, so a slow reaction with the film could end lower. A charge has values only if r²SCAN leaves no loose electron, hole or spin in the film in at least half of the cells, though the film's own bonds may take up or give a pair of electrons. A level under 0 or over the gap lies in a band. Two of the film's atoms count as bonded up to 0.33 Å over their covalent radii's sum, unless both are Si, Ge, B or P and they share two or more N, O or C neighbours. A bond is listed as broken or made only if their distance also changes by over 0.5 Å, and a metal's contacts with metals, Si or Ge aren't listed.", "methods_agree_on": {"the_stablest_charge": true, "the_sign_from_its_crystal": true, "the_sign_from_the_free_atom": true}, "charges_with_no_value": {"+1": "In r²SCAN an electron lies in the film, away from the guest, in most or all of the cells."}, "doubts": ["Some of these results are doubtful; see the notes after them."], "notes_on_the_results": {"doubts": ["At charge 0 in cell 2, in r²SCAN, r²SCAN+rVV10, PBEsol, HSE06 and DD-PBE0, an electron lies in the film, away from the guest.", "At charge 0 in cell 2, the program questions the state or energy in HSE06 and DD-PBE0 (gap_may_close).", "At charge 0, the cells' sites rank quite differently in DD-PBE0 than in r²SCAN, so the mean there is probably too high, and its levels unsure."]}, "run_times": ["the guest's starting places, by geometry alone, 2 runs: 6 to 7 s each on 4 vCPUs (AMD EPYC 9755).", "relaxations with a learned potential, and not DFT, 12 runs (113 atoms): 4 to 15 s each on one shared H100.", "relaxations at each charge, in r²SCAN at the searches' cutoff, in our DFT code, 2 runs (113 atoms): 36 to 68 s each on one H100.", "relaxations at each charge, in r²SCAN at the searches' cutoff, in our DFT code, 6 runs (113 atoms): 50 to 380 s each on 4 vCPUs (AMD EPYC 9755).", "relaxations of the film with the guest taken out, in r²SCAN at the searches' cutoff, in our DFT code, 5 runs (112 atoms): 209 to 520 s each on 4 vCPUs (AMD EPYC 9755).", "single points in r²SCAN, with the search for lower states, in our DFT code, 5 runs (112 atoms): 59 to 144 s each on 8 vCPUs (AMD EPYC 9755).", "single points in r²SCAN, then r²SCAN+rVV10, then PBEsol, with the search for lower states, in our DFT code, 6 runs (112 to 113 atoms): 65 to 189 s each on 8 vCPUs (AMD EPYC, AMD EPYC 9755).", "single points in HSE06, then DD-PBE0, with the search for lower states, in our DFT code, 2 runs (112 atoms): 13 to 15 s each on one H200.", "single points in HSE06, then DD-PBE0, with the search for lower states, in our DFT code, 4 runs (113 atoms): 14 to 26 s each on one H100.", "the free atom in r²SCAN, in our DFT code (1 atoms): 161 s on 8 vCPUs (AMD EPYC).", "the free atom in r²SCAN+rVV10, in our DFT code (1 atoms): 165 s on 8 vCPUs (AMD EPYC).", "the free atom in PBEsol, in our DFT code (1 atoms): 28 s on 8 vCPUs (AMD EPYC).", "the free atom in HSE06, in our DFT code (1 atoms): 61 s on 8 vCPUs (AMD EPYC).", "the free atom in DD-PBE0, in our DFT code (1 atoms): 53 s on 8 vCPUs (AMD EPYC 9755).", "the guest's own crystal, relaxed in r²SCAN, in our DFT code (2 atoms): 19 s on 8 vCPUs (AMD EPYC).", "the guest's own crystal, relaxed in r²SCAN+rVV10, in our DFT code (2 atoms): 23 s on 8 vCPUs (AMD EPYC).", "the guest's own crystal, relaxed in PBEsol, in our DFT code (2 atoms): 16 s on 8 vCPUs (AMD EPYC)."]}